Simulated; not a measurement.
{"formula": "YTaC2", "space_group": "Pnma", "property": "optical response and colour of a metal", "method": {"name": "r²SCAN", "program": "dft", "known_error": "In our tests on 21 metals, its reflectance near 633 nm missed the measured one by 4 percentage points in the median, but by 19 to 28 in copper, TiN and AuAl₂, and in an earlier test by 38 in VN."}, "notes": ["The spectrum is that of independent particles, without local fields or spin–orbit coupling. The free electrons' damping isn't calculated, but taken as 0.1 eV. The transitions between bands are smeared by 0.1 eV, and their lifetimes, which would smooth peaks and dips, are left out.", "A reflectance is a flat surface's at normal incidence, and the colour is that of its mirror reflection in daylight. They and ε are means over polarisations. The film is free-standing and has that mean ε, and the sunlight is AM1.5G. The sphere is far smaller than the wavelength, and a value for a range is a mean over photon energy.", "The lowest plasmon is taken as the first energy at which ε₁ rises through zero with an ε₂ under 2, or under 5 if that zero is sharp. The strongest peak of energy loss can lie far higher. Over 8 eV ε₁ often grazes zero, so the plasmon can be many eV wide, and another zero could have counted. Its energy hasn't been tested against measurement."], "structure": {"cell": {"a": 5.752, "b": 3.5, "c": 11.032}, "sites": [["Y", "4c", 0.0854, 0.25, 0.14], ["Ta", "4c", 0.4045, 0.25, 0.8924], ["C", "4c", 0.1488, 0.25, 0.7523], ["C", "4c", 0.2193, 0.25, 0.4816]], "relaxed_in": "r²SCAN", "starting_structure": "a calculated one from the Alexandria database"}, "values": {"unscreened_plasma_energy_of_free_electrons_eV": 2.86, "least_unscreened_plasma_energy_over_polarisations_eV": 2.35, "polarisation_of_plasmon_and_onset": "along a", "lowest_plasmon_eV": 17.34, "interband_onset_eV": null, "reflectance_percent": {"450 nm": 39, "550 nm": 44, "633 nm": 45, "650 nm": 44}, "permittivity_at_633_nm": {"ε1": 7.4, "ε2": 16}, "interband_ε2": {"0.5 eV": 26, "0.75 eV": 20, "1 eV": 16, "1.25 eV": 17, "1.5 eV": 16, "2 eV": 16, "3 eV": 10, "5 eV": 7.8}, "colour_CIELAB": {"L*": 72, "a*": -1, "b*": 5, "C*": 5}, "sunlight_absorbed_by_an_opaque_piece_percent": 55, "daylight_through_a_10_nm_film_percent": 30, "width_of_hyperbolic_range_eV": 0.0, "absorption_of_a_small_sphere_in_water_um2_per_um3": {"400 to 700 nm": 15, "700 to 1350 nm": 6.1}, "mean_interband_ε2_from_800_to_2500_nm": 18}, "ground_state": {"method": "r²SCAN", "program": "dft", "energy_above_hull_meV_per_atom": 33, "magnetic_order": "none"}, "notes_on_the_results": {"notes": ["The free electrons' plasma energy is 2.86 eV (3.6 along a, 2.3 along b and 2.5 along c). The plasmon is given for light polarised along a, where the crystal conducts best. That polarisation's ε₁ first rises through zero at 1.07 eV, but with an ε₂ of 19 that is too damped to count as a plasmon. The lowest zero that is sharp, or has little loss, is the plasmon at 17.34 eV.", "For light polarised along a, the ε₂ of the transitions between bands is already over 1 at 0.3 eV, the lowest energy that is looked at, so no onset is given. A clear window, in which it stays under 1 just above the plasmon, is looked for only where the plasmon lies under 5 eV.", "At 633 nm, by axis, ε is 4.5 + 11i along a, 12 + 16i along b and 5.8 + 20i along c. Depending on the polarisation, it reflects 39% along a, 45% along b and 50% along c, a contrast of 11 points.", "The absorption of a small sphere of it in water has no strong, clear peak between 0.5 and 5 eV, but rises to 39 μm² per μm³ by 5 eV. The sphere's plasmon needs ε₁ near −3.5 and a small ε₂.", "From 6.75 eV to 7.74 eV, ε₁ is negative for one polarisation and positive for another, and that is the widest of several such stretches. But to count as hyperbolic it has to be larger in size than ε₂ in both, and no such range is 0.05 eV wide. Within that stretch it comes nearest at 7.00 eV, where ε is 1.1 + 7.0i along a, −1.1 + 7.3i along b and 0.03 + 6.8i along c.", "The remaining notes are on the crystal's structure and ground state.", "The crystal lies 33 meV per atom above another structure of this formula, one from Alexandria in space group R-3m."]}, "run_times": {"this_property": ["r²SCAN single point with independent-particle optics (16 atoms, 270 k-points, 135-point k-mesh for the optics, 175 bands, k·p interpolation between the k-points): 99 s on 4 vCPUs (Intel Xeon)."]}}